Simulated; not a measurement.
{"formula": "LiGaO2", "space_group": "Pna2_1", "property": "dielectric response", "method": {"name": "r²SCAN perturbation theory, at 0 K", "program": "our DFT code", "known_error": "In our tests against measurements, in r²SCAN, electronic permittivities of main-group and closed-shell compounds were typically 4% too high (65 crystals), and static ones under 20 were 4% off (85, mostly measured at room temperature)."}, "notes": ["The indices and the reflectance, at normal incidence, hold well below the gap and above the vibrations, and the polarisability is by Clausius and Mossotti's relation. A single permittivity is a mean over directions, and the single index and the reflectance follow from the mean electronic permittivity. The principal indices are listed lowest first, and the birefringence is their spread.", "Tensors have x along a and y in the plane of a and b, and a Born tensor is that of the atom at its site's listed position, with a row for each direction of the field. An element's sites are numbered in the structure's order.", "The listed frequencies are harmonic, at Γ and transverse, with each degenerate set given once. Stability away from Γ wasn't calculated.", "The static permittivity is for a cell that keeps its shape, so it leaves out any part from a piezoelectric strain.", "The remaining notes are on the crystal's structure and ground state.", "The gap in r²SCAN is typically 20 to 30% too narrow, by our tests."], "caution": "The crystal's structure or ground state is in some doubt; see the notes after the results.", "values": {"static_permittivity": 6.64, "electronic_permittivity": 3.11, "ionic_permittivity": 3.53, "refractive_index": 1.76, "principal_refractive_indices": [1.742, 1.772, 1.774], "birefringence": 0.032, "reflectance_below_the_gap": 0.076, "electronic_polarisability_Å3_per_formula_unit": 4.23, "static_permittivity_tensor": [[6.65, 0, 0], [0, 6.12, 0], [0, 0, 7.14]], "electronic_permittivity_tensor": [[3.15, 0, 0], [0, 3.04, 0], [0, 0, 3.14]], "born_charges_e": [{"site": "Li", "mean": 1.02, "tensor": [[0.98, 0.07, -0.01], [-0.03, 1.05, -0.05], [0.04, 0.05, 1.03]]}, {"site": "Ga", "mean": 2.67, "tensor": [[2.75, -0.26, 0.04], [0.19, 2.53, 0.25], [-0.13, -0.22, 2.73]]}, {"site": "O1", "mean": -1.84, "tensor": [[-1.51, -0.08, -0.1], [-0.24, -1.8, -0.3], [-0.14, -0.3, -2.22]]}, {"site": "O2", "mean": -1.85, "tensor": [[-2.22, 0.3, 0.07], [0.38, -1.79, 0.1], [0.02, 0.09, -1.54]]}], "infrared_active_frequencies_cm-1": [127, 138, 202, 204, 214, 246, 252, 299, 305, 315, 322, 363, 410, 424, 425, 426, 447, 456, 464, 466, 475, 500, 507, 508, 522, 541, 568, 639, 650, 651, 653, 708, 715], "permittivity_that_each_adds": [0.0, 0.0, 0.0, 0.04, 0.01, 0.02, 0.0, 0.16, 0.31, 0.07, 0.06, 0.03, 0.4, 0.42, 0.02, 0.01, 0.16, 0.0, 0.07, 0.03, 0.02, 0.38, 0.17, 0.05, 0.56, 0.01, 0.0, 0.02, 0.15, 0.23, 0.12, 0.02, 0.0], "other_optical_frequencies_cm-1": [135, 152, 245, 287, 318, 411, 445, 458, 496, 561, 649, 715], "highest_polar_longitudinal_frequency_cm-1": 777}, "measured": ["The measured static permittivity is 8.3, along c (quoted by Boonchun and Lambrecht, Bulletin of the American Physical Society, 2010). In this crystal's measurements the axes have been renamed where needed, so that they should be the calculated cell's. The papers may name them otherwise.", "The measured electronic permittivity is 3.03, along a, by spectroscopic ellipsometry (quoted by Dadkhah et al., arXiv:2302.03150, 2023). In this crystal's measurements the axes have been renamed where needed, so that they should be the calculated cell's. The papers may name them otherwise.", "The measured electronic permittivity is 2.93, along b, by spectroscopic ellipsometry (quoted by Dadkhah et al., arXiv:2302.03150, 2023). In this crystal's measurements the axes have been renamed where needed, so that they should be the calculated cell's. The papers may name them otherwise.", "The measured electronic permittivity is 3.02, along c, by spectroscopic ellipsometry (quoted by Dadkhah et al., arXiv:2302.03150, 2023). In this crystal's measurements the axes have been renamed where needed, so that they should be the calculated cell's. The papers may name them otherwise.", "A static permittivity can change greatly with temperature where a phonon is soft.", "Measured: electronic permittivity 2.931 (along b, ellipsometry).", "Measured: refractive index 1.7589 (single crystal, at 620 nm, middle principal value).", "Measured: refractive index 1.7835 (single crystal, at 470 nm, middle principal value).", "Measured: static permittivity 8.5 (for longitudinal-wave transducer element)."], "structure": {"cell": {"a": 5.395, "b": 6.351, "c": 5.008}, "sites": [["Li", "4a", 0.0821, 0.1244, 0], ["Ga", "4a", 0.0827, 0.6261, -0.0043], ["O", "4a", 0.0699, 0.6133, 0.6259], ["O", "4a", 0.0912, 0.1375, 0.6052]], "relaxed_in": "r²SCAN", "starting_structure": "a measured one from the Crystallography Open Database"}, "ground_state": {"method": "r²SCAN", "program": "our DFT code", "energy_above_hull_meV_per_atom": 0, "magnetic_order": "none"}, "notes_on_the_results": {"notes": ["Of the 3.53 that the ions add to the mean permittivity, 0.56 comes from the vibration at 522 cm⁻¹ (kinetic energy 76% O and 19% Ga), 0.42 from that at 424 cm⁻¹ (70% Li and 28% O) and 0.40 from that at 410 cm⁻¹ (83% Li and 13% O). The lowest vibration that adds 0.1 or more is at 299 cm⁻¹ (71% O and 21% Ga), and adds 0.16. The polar vibrations' mean frequency, weighted by what each adds and taken over inverse squares, is 433 cm⁻¹. That leaves out those under 299 cm⁻¹, which together add only 0.08.", "The lowest optical vibration's kinetic energy is 81% Ga and 18% O, and the highest one's 99% O.", "The remaining notes are on the crystal's structure and ground state.", "Only estimates put some other structures of this formula higher, so one may still be lower. They rest partly on a stored DFT result in ABINIT's r²SCAN, shifted by a fit to the scale of our DFT code's r²SCAN, and partly on a structure that a learned potential relaxed, and DFT didn't."]}, "run_times": {"this_property": ["Our DFT code, r²SCAN DFPT Γ-point phonons, permittivity and Born charges with their ground state (16 atoms, 54 k-points, further k-points of its own for the field's response): 2.0 min on 4 vCPUs (Intel Xeon Platinum 8259CL)."]}}